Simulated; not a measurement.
{"formula": "La2Ir3PtSb4", "space_group": "P-4m2", "property": "orbital make-up of the electronic states", "method": {"name": "r²SCAN, with Löwdin's projections of the states", "program": "our DFT code", "known_error": "In our tests on 61 crystals, our DFT code and VASP agreed within 0.05 eV on a centre and 1 point on a share nine times in ten, but another choice of orbitals often changes a share by 10 to 60% of itself, and typically moves a centre by 0.1 eV, or by 0.3 for an early metal's d and 0.7 for a metal's p."}, "notes": ["Our DFT code projects the states on free atoms' orbitals, made orthogonal by Löwdin's method, and our own script averages over energy, so counts and shares are approximate.", "A shell's centre is the mean energy of the middle 80% of its filled states, over all its element's atoms, and its marks are the means around their 10% and 90% points. Its count includes its share of the bonds, so a formally empty shell has one too.", "Energies are from the Fermi level, and states are counted down to −12 eV, or −17 for La 5d, Sb 5s and Sb 5p. A shell may have gaps between its marks, so its centre is a mean and needn't be a level. Weight in a distant band can pull a mark far out, and the centre too.", "Densities of states are of both spins, and are converged to about 5%, except beside narrow peaks and in dips. Those at the Fermi level are averaged over about 0.1 eV, so beside a steep edge they take in its tail.", "The rest of the states lies in shells that aren't named, such as most elements' outer s, or in no orbital, as between the atoms. Most metals' empty p shells aren't projected on, so their neighbours' counts and shares take in part of that weight.", "The d shell of La is wide enough to take in part of the neighbours' states, so its weight in the filled states and at the Fermi level can be too high.", "The f shell of La is empty in the free atom, so its count is mixed in from other states, and its weight in the filled states and at the Fermi level depends much on the projection.", "These states are calculated without spin–orbit coupling, which would split Ir 5d, Pt 5d and Sb 5p."], "values": {"filled_shells": {"La 5d": {"electrons_per_atom": 2.2, "centre_eV": -2.62, "lower_mark_eV": null, "upper_mark_eV": -0.3}, "La 4f": {"electrons_per_atom": 0.2, "centre_eV": -1.82, "lower_mark_eV": -5.1, "upper_mark_eV": -0.2}, "Ir 5d": {"electrons_per_atom": 8.2, "centre_eV": -2.89, "lower_mark_eV": -5.2, "upper_mark_eV": -1.1}, "Pt 5d": {"electrons_per_atom": 9.1, "centre_eV": -3.58, "lower_mark_eV": -5.3, "upper_mark_eV": -1.7}, "Sb 5s": {"electrons_per_atom": 1.5, "centre_eV": -10.44, "lower_mark_eV": -11.8, "upper_mark_eV": -5.3}, "Sb 5p": {"electrons_per_atom": 3.3, "centre_eV": -4.25, "lower_mark_eV": -6.4, "upper_mark_eV": -1.0}}, "states_at_the_fermi_level_per_eV_per_atom": 0.58, "mean_states_per_eV_per_atom_in_ranges_from_the_fermi_level": {"−1.5 to 0 eV": 0.61, "−0.3 to 0 eV": 0.63, "0 to 0.3 eV": 0.47, "0 to 1.5 eV": 0.37}, "shares_at_the_fermi_level_percent": {"Ir 5d": 30, "La 5d": 25, "Sb 5p": 21, "Pt 5d": 7, "La 4f": 4, "Sb 5s": 4, "the rest": 9}, "states_at_the_fermi_level_per_eV_per_atom_of_its_element": {"La 5d": 0.72, "La 4f": 0.13, "Ir 5d": 0.59, "Pt 5d": 0.41, "Sb 5s": 0.051, "Sb 5p": 0.31}}, "structure": {"cell": {"a": 4.644, "c": 10.286}, "sites": [["La", "2g", 0, 0.5, 0.2467], ["Ir", "1a", 0, 0, 0], ["Ir", "2g", 0, 0.5, 0.6177], ["Pt", "1b", 0.5, 0.5, 0], ["Sb", "1c", 0.5, 0.5, 0.5], ["Sb", "1d", 0, 0, 0.5], ["Sb", "2g", 0, 0.5, 0.8696]], "relaxed_in": "r²SCAN", "starting_structure": "a calculated one from the Alexandria database"}, "ground_state": {"method": "r²SCAN", "program": "our DFT code", "energy_above_hull_meV_per_atom": 42, "magnetic_order": "none"}, "notes_on_the_results": {"notes": ["Part of La 5d lies far down, among the s bands, which pull its lower mark down to −8.1 eV, so that isn't given as a value.", "Within 1.5 eV of the Fermi level the density of states, per eV and atom and averaged over about 0.1 eV, is highest (0.71) at the lower end of that range. Within 1.5 eV of the Fermi level it is lowest (0.29) at +0.95 eV."]}, "run_times": {"this_property": ["Our DFT code, r²SCAN single point with density of states (10 atoms, 256 k-points, 1,372-point k-mesh for the density of states): 38 s on 16 vCPUs (AMD EPYC)."]}}